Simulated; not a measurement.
{"formula": "AgGaSnSe4", "space_group": "I-4", "property": "piezoelectric response", "method": {"name": "r²SCAN+rVV10, from the Berry phases and stresses of strained cells, the Born charges and the vibrations at Γ, at 0 K, with the response to a field in r²SCAN", "program": "dft", "known_error": "In our tests of r²SCAN on three crystals like wurtzite, d₃₃ was 2 to 20% from the measured one, and a soft crystal's coefficients, or those whose electrons' and atoms' parts largely cancel, can be much further off."}, "notes": ["The coefficients are the independent ones of one domain, in Voigt's notation, with x along a and y in the plane of a and b. e is for a held strain, and d for a free crystal. Both change sign in the inverted crystal.", "The values leave out spin–orbit coupling.", "The remaining notes are on the crystal's structure and ground state.", "r²SCAN+rVV10 puts Cu's and Ag's filled d levels too high, so such a compound's gap is typically 0.6 to 1.1 eV too narrow, and can close."], "caution": "Some of these results are doubtful; see the notes after them.", "structure": {"cell": {"a": 5.834, "c": 10.883}, "sites": [["Ag", "2a", 0, 0, 0], ["Ga", "2b", 0, 0, 0.5], ["Sn", "2c", 0, 0.5, 0.25], ["Se", "8g", 0.2153, 0.2519, 0.6329]], "relaxed_in": "r²SCAN+rVV10", "starting_structure": "a calculated one from the Materials Project"}, "values": {"largest_longitudinal_e_C_per_m2": 0.19, "largest_longitudinal_d_pC_per_N": 3.9, "largest_shear_d_pC_per_N": 7.0, "size_of_hydrostatic_d_pC_per_N": 0.0, "largest_longitudinal_g_mV_m_per_N": 41.8, "largest_thickness_coupling_k2_percent": 0.6, "largest_shear_thickness_coupling_k2_percent": 1.3, "largest_clamped_film_e31f_C_per_m2": 0.17, "largest_harvesting_figure_GPa": 0.33, "e_C_per_m2": {"e14": 0.17, "e15": -0.03, "e31": 0.03, "e36": 0.15}, "d_pC_per_N": {"d14": 6.7, "d15": -1.1, "d31": 0.9, "d36": 6.7}, "elastic_constants_GPa": {"C11": 47.6, "C12": 21.5, "C13": 30.9, "C33": 50.5, "C44": 25.2, "C66": 21.8, "C16": 0.6}}, "ground_state": {"method": "r²SCAN+rVV10", "program": "dft", "energy_above_hull_meV_per_atom": 10, "magnetic_order": "none"}, "notes_on_the_results": {"notes": ["The longitudinal e is largest in size along (x, y, z) = (0.58, 0.58, 0.58), at +0.19 C/m². Of that, −0.55 comes from the electrons with the atoms held, and +0.74 from the atoms' shifts.", "A plate's most nearly longitudinal thickness vibration has a coupling k² of up to 0.6%, with the plate's normal along (x, y, z) = (0.57, 0.63, 0.53). Along it, the static permittivity with the cell held is 10.2, and the stiffness against stretching is 66 GPa. A shear thickness vibration's k² is up to 1.3%, with the normal along (x, y, z) = (0.65, 0.76, 0.00). Its motion is along (x, y, z) = (0.00, 0.00, 1.00), with an e of 0.17 C/m² in size and a stiffness at zero field of 25.2 GPa. The static permittivity along that normal is 9.9.", "In a film that its substrate holds in the plane, the transverse coefficient e₃₁,f, which is the charge on its faces for a stretch in the plane, is up to 0.17 C/m² in size, with the film's normal along (x, y, z) = (0.63, 0.55, 0.54). With that normal, e₃₁,f is −0.17 C/m² for a stretch along (x, y, z) = (−0.09, 0.75, −0.65), against −0.11 for one across that. Of the −0.17, +0.37 comes from the electrons with the atoms held, and −0.54 from the atoms' shifts, to which the vibration at 230 cm⁻¹ (54% Se, 31% Sn and 14% Ga, by kinetic energy) gives −0.33. The harvesting figure e₃₁,f²/ε is up to 0.33 GPa, with the normal along (x, y, z) = (0.64, 0.55, 0.54), where the film's relative permittivity is 10.3.", "In size, the largest longitudinal d is 3.9 pC/N, along (x, y, z) = (0.58, 0.58, 0.58). The largest voltage coefficient g of a plate with electrodes on its faces, which is d over the free crystal's permittivity, both along its normal, is 41.8 mV m/N, along (x, y, z) = (0.58, 0.58, 0.56). The largest shear coefficient of any cut is 7.0 pC/N in size, with the field along c, and the shear in the plane normal to the field. The crystal isn't polar, so an equal pressure on all sides gives no polarisation.", "The electrons' and the atoms' parts largely cancel, so e and the figures that follow from it are rough."]}, "run_times": {"this_property": ["r²SCAN+rVV10 finite-difference Γ-point phonons with their ground state (7 atoms, 128 k-points): 2.0 min on 16 vCPUs (Intel Xeon).", "r²SCAN DFPT permittivity and Born charges with their ground state (7 atoms, 128 k-points, 432-point k-mesh for the density and further k-points of its own for the field's response): 70 s on 16 vCPUs (Intel Xeon).", "r²SCAN+rVV10 single point with Berry-phase polarisation, 3 runs (7 atoms, 6×6×6 k-mesh): 25 to 46 s each on 4 vCPUs (Intel Xeon), summing to 1.7 min.", "r²SCAN+rVV10 single point with Berry-phase polarisation, 2 runs (7 atoms, 6×6×6 k-mesh): 19 to 21 s each on 16 vCPUs (Intel Xeon).", "Together these used 68 vCPU-minutes."]}}